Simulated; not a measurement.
{"material": "amorphous Mg₃₈Al₃₁Si₂₀Na₁₁ oxide", "nominal_atomic_percent": {"Al": 13.48, "Mg": 16.52, "Na": 4.78, "O": 56.52, "Si": 8.7}, "how_its_cells_were_made": "The learned potential PET-MAD-S 1.6 cooled 6 melts of about 99 atoms (starting temperature 3600 to 4100 K) at 79 to 91 K/ps, with its pressure corrected to DFT's, to 45% of their starting temperature, and then to 300 K in a few ps. VASP, in r²SCAN+rVV10 without spin, then relaxed each glass's atoms and volume at 0 K. Springs kept the hot anions from pairing. So fast a quench leaves more disorder than a real glass has, and the composition may really crystallise or unmix.", "cell": "Number 2 of 6. One cell's values scatter about the glass's.", "atoms_in_the_cell": {"Al": 14, "Mg": 17, "Na": 4, "O": 56, "Si": 8}, "structure": {"method": "A learned potential's quench, last relaxed in r²SCAN+rVV10 by our DFT code.", "cubic_cell_side_angstrom": 10.695, "positions_angstrom": {"Al": [[8.6, 4.74, 0.18], [10.16, 1.07, 6.71], [3.9, 10.67, 0.3], [2.73, 9.33, 2.79], [0.5, 6.76, 4.38], [2.63, 8.59, 6.05], [1.72, 10.53, 8.5], [5.23, 5.42, 1.38], [7.26, 1.41, 8.06], [2.35, 3.85, 2.23], [6.51, 9.35, 9.67], [0.58, 9.87, 4.69], [6.04, 6.26, 9.19], [4.59, 7.93, 0.88]], "Mg": [[9.11, 3.22, 5.54], [1.75, 2.79, 7.47], [5.21, 0.51, 3.37], [0.8, 7.23, 7.59], [1.52, 3.37, 4.75], [10.41, 4.96, 2.1], [4.72, 4.04, 3.74], [0.05, 10.33, 1.39], [3.63, 6.79, 3.32], [7.31, 3.28, 2.79], [6.93, 6.84, 3.38], [9.96, 2.28, 2.36], [5.59, 3.33, 9.07], [8.32, 4.16, 8.38], [6.1, 5.14, 6.13], [8.26, 0.5, 4.21], [1.71, 1.93, 10.64]], "Na": [[8.88, 7.53, 9.35], [9.47, 1.71, 9.89], [1.6, 7.18, 0.18], [6.32, 9.04, 6.69]], "O": [[1.06, 9.87, 3.0], [6.57, 7.85, 8.76], [2.35, 0.07, 10.16], [5.38, 7.24, 2.28], [1.71, 8.98, 7.73], [3.19, 8.47, 4.26], [0.15, 6.91, 2.67], [6.55, 0.75, 5.11], [5.34, 3.9, 0.33], [0.29, 2.55, 6.08], [9.29, 6.2, 0.88], [1.18, 4.74, 0.74], [9.83, 5.75, 4.85], [8.6, 1.84, 6.98], [8.23, 4.69, 6.55], [8.8, 3.72, 1.54], [6.4, 4.99, 2.7], [9.85, 4.19, 9.69], [4.19, 1.37, 5.32], [8.42, 8.07, 2.48], [4.45, 5.67, 5.04], [1.57, 3.33, 9.27], [3.1, 2.66, 1.09], [5.58, 5.04, 8.01], [5.73, 2.05, 7.38], [0.2, 0.68, 8.24], [9.0, 10.64, 2.34], [8.67, 2.38, 3.87], [0.74, 8.21, 5.31], [6.0, 3.38, 5.11], [9.51, 6.97, 7.19], [3.06, 3.16, 3.7], [10.38, 8.58, 0.62], [4.9, 9.3, 10.51], [0.65, 3.59, 3.0], [3.67, 5.14, 2.19], [2.79, 1.06, 7.6], [2.0, 10.56, 5.47], [4.08, 9.64, 6.53], [9.87, 10.67, 5.32], [7.55, 9.38, 0.39], [7.36, 6.74, 5.35], [2.67, 6.88, 6.66], [1.97, 5.81, 4.41], [4.98, 6.48, 10.61], [0.15, 1.45, 0.87], [0.95, 6.02, 9.1], [7.45, 2.66, 9.26], [5.54, 2.29, 2.4], [2.99, 8.07, 1.58], [7.51, 5.43, 9.75], [2.52, 4.18, 6.38], [3.78, 10.58, 2.09], [6.63, 9.93, 2.96], [4.91, 1.37, 10.58], [7.06, 10.48, 8.5]], "Si": [[3.34, 0.34, 6.25], [4.73, 2.54, 1.0], [8.76, 6.18, 6.03], [0.77, 4.62, 9.84], [9.75, 7.54, 1.64], [2.97, 5.58, 5.74], [7.81, 9.59, 1.96], [5.69, 1.94, 5.76]]}}, "density": {"method": "The volume that VASP's r²SCAN+rVV10 gave after the learned potential's quench.", "known_error": "It was 4% from the measured density (root mean square) in 45 oxide glasses and dense films.", "g_per_cm3": 2.72}, "thermal_conductivity": {"method": "Calculated by the harmonic theory of Allen and Feldman, in r²SCAN+rVV10 without spin, by our plane-wave PAW DFT code. That relaxed the cell's atoms again at its volume, to 0.003 eV/Å, and found its force constants by perturbation theory, at 500 eV and Γ. They were interpolated to 4×4×4 wavevectors, with the long-ranged forces of the Born charges. A mode's diffusivity sums its couplings to the others by the heat flux, and we gave that sum's delta function a Gaussian's standard deviation of 1.4 meV, which is four spacings of the lower half of the modes. The modes have Bose–Einstein statistics, and the structure is frozen at every temperature. Anharmonicity, the long free paths of sound waves, any electrons' heat and a film's interfaces are left out.", "known_error": "It usually reads low, and it failed its check on films. For about 55 bulk oxide glasses at room temperature, it gave a median 0.8 of the measured value, and 0.65 to 1.1 for eight in ten. About a quarter of those were measured as diffusivities, which we multiplied by our own heat capacities. For 19 oxide and nitride films the median was 0.8 too, but that range was 0.5 to 1.6, and it predicted the changes between one laboratory's films no better than assuming none. In–Zn and In–Ga–Zn oxides read 0.45 to 0.75, and no oxide of Hf or Zr could be checked. Other temperatures are nearly unchecked, and the cold values can be much lower still, as Si₃N₄'s was at 100 K.", "at_300_k_w_per_m_k": 1.1, "along_x_y_and_z_at_300_k_w_per_m_k": [1.04, 1.24, 1.03], "by_temperature_w_per_m_k": {"100 K": 0.488, "150 K": 0.729, "200 K": 0.898, "250 K": 1.02, "300 K": 1.1, "400 K": 1.21, "500 K": 1.27, "600 K": 1.3}}, "dielectric_response": {"method": "Perturbation theory in r²SCAN+rVV10 by our DFT code, on a shifted 2×2×2 mesh, with the ions' part from the harmonic modes at Γ. One soft mode can dominate that part in a cell.", "known_error": "These weren't themselves checked against measurements. In 356 oxide cells both constants were a median 2% above those of a method in VASP, whose static constant erred by about 25% against measured oxides. That one was 1.6 to 1.8 times too high for five of nine films with much La or Zr, and only 0.4 to 0.6 of the four highest measured constants, those of Nb₂O₅, SrTa₂O₆, LaLuO₃ and a bismuth borate.", "electronic_dielectric_constant": 2.55, "static_dielectric_constant": 8.61, "mean_born_charges_e": {"Al": 2.58, "Mg": 1.94, "Na": 1.1, "O": -1.73, "Si": 2.92}}, "run_times": ["r²SCAN+rVV10 relaxation, perturbation theory with a field and Allen–Feldman sums in our DFT code (99 atoms): 440 s on 16 vCPUs (AMD EPYC)."]}